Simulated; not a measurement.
{"formula": "YPt7Si2", "space_group": "I4/mmm", "property": "relaxed structure and formation energy", "method": {"name": "r²SCAN", "program": "our DFT code", "known_error": "On alloys and other crystals with few anions or none in our tests, it missed measured formation enthalpies by 0.05 eV per atom and volumes by 1.5% on average. Its competing phases and elements may have used any of our builds. Put on one zero, their energies agreed within 0.13 meV per atom in nine of ten, but about one magnetic run in fifty ended in another state."}, "notes": ["A learned potential took the relaxation's first steps, and DFT finished it. No distortion of lower symmetry was looked for, except any that an order of spins or orbitals brings, so the crystal may be unstable against one.", "The values with spin–orbit coupling rest on a further run, with no atom moved. All the others leave it out. In our tests on six compounds, our DFT code and VASP differed by 0.01 eV per atom on average in the coupling's effect on the formation energy.", "The hull is built from a list of measured and predicted phases of these elements, in the same method. Most of those were relaxed by a learned potential and then loosely by DFT, which in a few left the potential's cell as it was.", "In our tests the cohesive energies of 22 transition metals missed by 0.4 eV per atom on average, and a compound carries its elements' errors in proportion.", "The states at the Fermi level are averaged over about 0.1 eV.", "A label such as Pt1 counts that element's sites, in the structure's order.", "The formation energy is relative to hcp Y (ferromagnetic in r²SCAN, unlike the real metal; the moments lower that metal by about 40 meV per Y atom), fcc Pt and diamond Si.", "Our list of phases has no other structure of this formula, so none was compared."], "values": {"formation_energy_eV_per_atom": -0.918, "energy_above_hull_meV_per_atom": 0, "cohesive_energy_eV_per_atom": 6.24, "band_gap_eV": 0.0, "states_at_fermi_level_per_eV_per_atom": 0.27, "unenhanced_sommerfeld_coefficient_mJ_per_K2_per_mol_of_atoms": 0.63, "density_g_per_cm3": 15.52, "volume_Å3_per_atom": 16.16, "magnetic_order": "none", "formation_energy_with_spin_orbit_eV_per_atom": -0.871, "band_gap_with_spin_orbit_eV": 0.0, "states_at_fermi_level_with_spin_orbit_per_eV_per_atom": 0.27, "dimensions_of_bonding": 3, "is_polar": false, "nearest_neighbours_Å": {"Pt–Si": 2.44, "Y–Pt": 2.84}, "neighbours": {"Y": "12 Pt (4 at 2.84 and 8 at 2.95 Å) [cuboctahedron]", "Pt1": "4 Y at 2.84 Å and 8 Pt at 2.95 Å [cuboctahedron]", "Pt2": "4 Si at 2.49 Å and 6 Pt (4 at 2.84 and 2 at 2.86 Å)", "Pt3": "2 Si at 2.44 Å (111° apart), 7 Pt (4 at 2.84, 1 at 2.86 and 2 at 2.95 Å) and 2 Y at 2.95 Å", "Si": "8 Pt (4 at 2.44 and 4 at 2.49 Å) [cube]"}, "lowest_mixture_of_other_formulas": [{"formula": "YPt5Si", "space_group": "P4/mmm", "share_of_atoms": 0.7, "formation_energy_eV_per_atom": -0.982, "structure_is_from": "Alexandria"}, {"formula": "Pt2Si", "space_group": "I4/mmm", "share_of_atoms": 0.3, "formation_energy_eV_per_atom": -0.769, "structure_is_from": "the Materials Project"}], "energy_above_that_mixture_meV_per_atom": 0}, "structure": {"cell": {"a": 4.011, "c": 20.089}, "sites": [["Y", "2a", 0, 0, 0], ["Pt", "2b", 0, 0, 0.5], ["Pt", "4d", 0, 0.5, 0.25], ["Pt", "8g", 0, 0.5, 0.1074], ["Si", "4e", 0, 0, 0.3238]], "relaxed_in": "r²SCAN", "before_relaxation": {"source": "a calculated one from the Alexandria database", "space_group": "I4/mmm", "cell": {"a": 4.042, "c": 20.232}, "sites": [["Y", "2a", 0, 0, 0], ["Pt", "2b", 0, 0, 0.5], ["Pt", "4d", 0, 0.5, 0.25], ["Pt", "8g", 0, 0.5, 0.1075], ["Si", "4e", 0, 0, 0.3235]]}}, "notes_on_the_results": {"notes": ["The relaxed crystal is itself among the listed phases, one from Alexandria.", "No lower state came from starting with parallel spins."]}, "run_times": {"relaxation_and_ground_state": ["The learned potential PET-MAD, first guess at the structure, which DFT may not use (10 atoms): 14 s on 4 vCPUs (AMD EPYC).", "Our DFT code, r²SCAN single point, 5 runs (10 atoms): from 7 s (243 k-points, light settings) to 16 s (576 k-points) on 4 vCPUs (AMD EPYC), summing to 57 s.", "Our DFT code, r²SCAN relaxation (10 atoms, 243 k-points, 5 steps): 15 s on 4 vCPUs (AMD EPYC).", "Our DFT code, r²SCAN relaxation (10 atoms, 576 k-points, 4 steps): 11 s on 16 vCPUs (AMD EPYC).", "Our DFT code, r²SCAN single point with band energies (10 atoms, 288 k-points, bands at 157 k-points): 12 s on 16 vCPUs (AMD EPYC).", "Our DFT code, r²SCAN single point with density of states (10 atoms, 147 k-points, 1,176-point k-mesh for the density of states): 18 s on 4 vCPUs (AMD EPYC).", "Our DFT code, r²SCAN+SOC single point with density of states (10 atoms, 147 k-points, 1,176-point k-mesh for the density of states): 18 s on 16 vCPUs (AMD EPYC).", "Together these used 18 vCPU-minutes."]}}